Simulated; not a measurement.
{"formula": "Sr2YbTaO6", "space_group": "P2_1/c", "property": "band gap", "method": {"name": "HSE06, without phonons or spin–orbit coupling", "program": "dft", "known_error": "We have no test on such magnets, and in our tests on 44 magnetic insulators of 3d metals HSE06 missed the measured gap by 0.7 eV on average."}, "notes": ["Whether the gap is direct is judged in the zone of the magnetic cell, which is twice as large as the crystal's primitive cell and folds its bands.", "Spin–orbit coupling, which is left out, splits a partly filled f shell, and may change this gap markedly.", "The remaining notes are on the crystal's structure and ground state.", "r²SCAN binds trivalent Yb too weakly, by about 0.6 eV for each Yb atom beyond its usual error, and divalent YbCl₂ by 0.4, in our tests against measurement. It also puts Yb's filled 4f levels too high, which narrows the gap of a compound of divalent Yb or closes it.", "r²SCAN can choose the wrong magnetic order, or give one to a crystal that really has none."], "caution": "The crystal's structure or ground state is in some doubt; see the notes after the results.", "values": {"band_gap_eV": 5.19, "gap_type": "indirect, but nearly direct", "least_direct_gap_eV": 5.21, "band_gap_with_spin_orbit_eV": null}, "structure": {"cell": {"a": 5.789, "b": 5.831, "c": 10.049, "beta": 125.38}, "sites": [["Sr", "4e", 0.2427, 0.0326, 0.7499], ["Yb", "2a", 0, 0, 0], ["Ta", "2d", 0.5, 0, 0.5], ["O", "4e", 0.1897, 0.2025, 0.4618], ["O", "4e", 0.258, 0.7266, 0.4575], ["O", "4e", 0.3393, 0.0215, 0.2633]], "relaxed_in": "r²SCAN", "starting_structure": "a calculated one from the Materials Project"}, "ground_state": {"method": "r²SCAN", "program": "dft", "energy_above_hull_meV_per_atom": 0, "band_gap_eV": 1.01, "band_gap_with_spin_orbit_eV": 0.82, "magnetic_order": "antiferromagnetic", "kind_of_order_is_decided_in_this_method": false}, "notes_on_the_results": {"notes": ["HSE06 with spin–orbit coupling isn't set up here for magnets. The change that the coupling makes in r²SCAN would leave a gap of 4.99 eV, but what it does to this partly filled shell there needn't hold in HSE06.", "The remaining notes are on the crystal's structure and ground state.", "Learned potentials relaxed some other structures of this formula and put them higher, and DFT didn't calculate them, so one may still be lower.", "The magnetic order is undecided, since the states that were compared may fill their orbitals differently.", "The ground state's band edges weren't searched for again with spin–orbit coupling, so its gap with that may be too wide."]}, "run_times": {"this_property": ["HSE06 single point with band energies (40 atoms, 18 k-points, bands at 8 k-points, spin-polarised): 28 min on 32 vCPUs (AMD EPYC)."]}}